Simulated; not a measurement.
{"formula": "RbPaS3", "space_group": "Pm-3m", "property": "point defect", "of": {"defect": "Ho on Pa's site"}, "method": {"name": "HSE06 supercell at one k-point, with the atoms held where r²SCAN+rVV10 left them after a search in PBEsol, and corrected for its size, with the 4f electrons of Ho held in the core, as many as Ho³⁺ has", "program": "VASP 6.6.1, with our DFT code for the band gap and the permittivities, and pydefect 0.10.1 for the correction", "known_error": "This sort of defect wasn't checked systematically, but donors' levels deeper than 0.1 eV were 0.3 eV from measured ones on average, and anion vacancies' 0.5 eV; any level at which the 4f shell of Ho gains or loses an electron is missing, and so is any charge that needs one."}, "notes": ["Charges from 0 to −2 were calculated, in a supercell of 50 atoms whose images lie 11.7 Å apart. There, at one mean-value k-point, away from Γ, VASP relaxed eleven defect structures with PBEsol, and then, with r²SCAN+rVV10, the best at each charge that the defect held. A relaxation stops, often at its first step in the second functional, once it is predicted to gain under 4 meV more in the first or 8 meV in the second, and that gain is counted. One that runs out of steps may have up to 50 meV left. The size correction (after Kumagai and Oba) uses a static permittivity of 26.", "This Ho has no valence electron left to give once the defect's charge is −2, so at 0 the further holes are on the host's atoms. Only the nearest neighbours are listed, so longer bonds may be left out.", "The remaining notes are on the crystal's structure and ground state.", "Few compounds of Pa have been made, so a missing competing phase is likelier than usual.", "The gap in r²SCAN+rVV10 is typically 20 to 30% too narrow, by our tests.", "With spin–orbit coupling a gap in r²SCAN+rVV10 is usually too narrow, so it needn't be nearer the real one than the gap without."], "structure": {"cell": {"a": 5.238}, "sites": [["Rb", "1a", 0, 0, 0], ["Pa", "1b", 0.5, 0.5, 0.5], ["S", "3c", 0, 0.5, 0.5]], "relaxed_in": "r²SCAN+rVV10", "starting_structure": "a calculated one from the Open Quantum Materials Database"}, "values": {"host_band_gap_eV": 2.12, "stable_charges": null, "transition_levels": [{"charges": "0/-2", "above_valence_band_eV": null, "below_conduction_band_eV": null}]}, "ground_state": {"method": "r²SCAN+rVV10", "program": "our DFT code", "energy_above_hull_meV_per_atom": 0, "magnetic_order": "none"}, "notes_on_the_results": {"notes": ["VASP then ran HSE06 on two of the defect's structures and on the perfect cell, with the atoms held. Those are the states that were stable in r²SCAN or might become so, and the hybrid hasn't tested any other charge. The valence-band top is the perfect cell's highest level, moved by r²SCAN's step from its k-point to the true top, and the gap of 2.1 eV is HSE06's by our DFT code. These values leave out spin–orbit coupling, which narrows the ground state's gap by 0.28 eV.", "As the Fermi level rises through the gap, the defect's charge seems to go from 0 to −2. (0/−2) isn't settled: at a charge of −1, the search for a trapped hole found only one that has at most a quarter of its orbital on any one atom, and whose depth this method can't give. Whatever that state's energy, the charges 0 and −2 cross 0.28 eV above the valence-band top and 1.85 eV below the conduction-band bottom. The charge of 0 may not be stable at all, since the state at a charge of −1 may lie lower. No positive state was found to be stable in the gap.", "Counting from the valence-band top, the study from r²SCAN+rVV10's energies, in the same gap, has (0/−2) unsettled at 0.24 eV. Not all of that study's levels are settled.", "At a charge of −2, it has 6 S at 2.67 Å, where Pa had 6 S at 2.62 Å. At a charge of 0, it has 6 S at 2.60 to 2.72 Å, where Pa had 6 S at 2.62 Å, and 2 S atoms have moved 0.9 Å off their sites, and two S have formed a bond of 2.11 Å.", "The 4f electrons of Ho are held in the core, so any band edge, level or trapping that they would bring is left out. Much of the conduction-band bottom lies on Pa, whose 5f levels r²SCAN+rVV10 misplaces, so the defect's levels are less sure than usual. No run was made at a positive charge, since the search stops where PBEsol shows no level of the defect's own for more holes, so such a state isn't ruled out."]}, "run_times": {"this_property": ["Our DFT code, r²SCAN single point, 2 runs (5 atoms): 4 s (54 k-points) and 6 s (256 k-points) on 4 vCPUs (AMD EPYC).", "Our DFT code, r²SCAN single point with band energies, 3 runs (5 atoms): from 4 s (54 k-points, bands at 9 k-points) to 6 s (128 k-points, bands at 4 k-points) on 4 vCPUs, summing to 16 s.", "Our DFT code, HSE06 single point (5 atoms, 54 k-points): 8 s on 16 vCPUs (Intel Xeon).", "Our DFT code, r²SCAN DFPT Γ-point phonons, permittivity and Born charges with their ground state (5 atoms, 5×5×5 k-mesh, 6×6×6 k-mesh for the field's response in a reduced basis, 10×10×10 k-mesh for the sum of the electric susceptibility): 2.3 min on 4 vCPUs (Intel Xeon).", "pydefect, finite-size charge corrections, 14 runs: 1 to 4 s each on 4 vCPUs (AMD EPYC), summing to 31 s.", "Its runs, timed or not, include those on the perfect crystal, and the semilocal search for the defect's structures."]}}